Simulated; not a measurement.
{"material": "Ge/ZnS₀.₁₈₇₅Se₀.₈₁₂₅ on GaAs(110)", "family": "junctions between semiconductors of different families", "design": {"substrate": "GaAs", "face": "110", "first": "Ge", "second": "ZnS0.1875Se0.8125"}, "junction": "Ge/ZnS₀.₁₈₇₅Se₀.₈₁₂₅ on GaAs(110)", "substrate": "GaAs", "face": "110", "method": "VASP. Each layer is strained to the substrate's lattice and relaxed in r²SCAN+rVV10. Its band edges are HSE06's, plus the shift that spin–orbit coupling gives the valence edge in r²SCAN. A superlattice of the two, relaxed in r²SCAN, lines them up. An alloy's conduction edge is the centre of its lowest unfolded valley. Its valence edge comes from the centre of its cell's three top levels, split again by the standard three-band formula, with its parents' calculated splitting under this strain and the cell's own strength of spin–orbit coupling.", "check_against_measurements": {"summary": "Against 14 measured junctions between families, the barrier for holes missed by 0.38 eV on average and by up to 0.75. Ten have germanium or its tin alloy as one side, six of them from one laboratory, and all ten steps came out too large in size. Only two join a III–V to a II–VI, and both came out about 0.2 eV too small. The other two, with silicon and copper chloride, came out 0.6 eV too small, and silicon-rich layers were left out of these rules after that was seen. Ten were measured on (001), where the offset depends on the interface's make-up, and all were calculated on (110). Barriers for electrons missed by 0.34 on average, their changes were no better than predicting none, and the gaps weren't scored.", "properties": {"barrier for holes": {"bar": "missed, with values 0.38 eV off on average against a bar of 0.34, though its error in a change is 0.17 where predicting no change has 0.49", "least_change_taken_as_resolved": "0.65 eV"}}, "failed": {"barrier for electrons": "an error in a change of 0.34 eV, against a bar of 0.17 and 0.33 for predicting no change"}}, "limits": "The atoms are at rest and the interfaces abrupt. Each layer is taken as coherent and uniform, whether or not it could be grown so. This method's gaps are mostly too small, by up to about 0.3 eV in cubic III–V compounds, 0.5 in cubic II–VI ones and 0.9 in ZnO, so it can close a narrow gap that is really open. Real interfaces between families mix and dope each other, which is left out. Against the centre of the top levels in cells of 256 atoms, in r²SCAN without spin–orbit coupling, an alloy's valence edge was mostly within 0.04 eV, but up to 0.12 too low in alloys of very unlike anions, whose highest, partly localised level lay up to 0.18 above it. The small cell also mixes the valleys, so the conduction edge can lie 0.3 eV above the cell's lowest level, and is then uncertain by about 0.1.", "definition": "A barrier is the step in energy that a carrier meets in passing from the first layer into the second, as the mean of the superlattice's two interfaces. For electrons it is the second layer's conduction edge less the first's, and for holes the first layer's valence edge less the second's.", "barriers_eV": {"HSE06": {"electrons": 0.03, "holes": 1.603}, "HSE06 with spin–orbit coupling": {"electrons": 0.03, "holes": 1.617}}, "alignment_as_calculated": "of type I, with both carriers in the first layer, though its smaller barrier is near enough to zero for the method's error to change the type", "first_layer": {"material": "Ge", "cell": "four atoms", "unstrained_a_by_Vegards_law_A": 5.65, "mean_strain_in_plane_percent": 0.02, "strain_along_growth_axis_percent": 0.04, "mean_tensile_stress_in_plane_GPa": -0.0, "mean_bond_lengths_A": {"Ge–Ge": 2.447}, "band_gap_eV": {"HSE06": 0.806, "HSE06 with spin–orbit coupling": 0.711}, "HSE06_valleys_above_conduction_edge_eV": {"L": [0.0, 0.0, -0.0, -0.0], "Γ": [0.08], "Δ": [0.24, 0.24, 0.24], "X": [0.44, 0.44, 0.44]}, "r2SCAN_splitting_of_top_two_valence_bands_eV": 0.002, "structure_before_relaxing": {"cell_A": [[3.996, 0.0, 0.0], [0.0, 5.651, 0.0], [0.0, 0.0, 3.995]], "symbols": ["Ge", "Ge", "Ge", "Ge"], "positions_A": [[0.0, 0.0, 0.999], [0.0, 1.413, 2.996], [1.998, 2.826, 2.996], [1.998, 4.238, 0.999]]}, "structure_after_relaxing": {"cell_A": [[3.996, 0.0, 0.0], [0.0, 5.651, 0.0], [0.0, 0.0, 3.997]], "symbols": ["Ge", "Ge", "Ge", "Ge"], "positions_A": [[0.0, 0.0, 0.999], [-0.0, 1.413, 2.998], [1.998, 2.826, 2.998], [1.998, 4.238, 0.999]]}}, "second_layer": {"material": "ZnS0.1875Se0.8125", "cell": "one special quasirandom structure of 32 atoms", "unstrained_a_by_Vegards_law_A": 5.595, "mean_strain_in_plane_percent": 1.0, "strain_along_growth_axis_percent": -0.71, "mean_tensile_stress_in_plane_GPa": 1.3, "mean_bond_lengths_A": {"Zn–S": 2.358, "Zn–Se": 2.451}, "band_gap_eV": {"HSE06": 2.44, "HSE06 with spin–orbit coupling": 2.358}, "HSE06_valleys_above_conduction_edge_eV": {"Γ": [0.0], "L": [1.18, 1.18, 1.32, 1.32], "X": [1.37, 1.38, 1.38], "Δ": [1.49, 1.51, 1.49]}, "splitting_of_top_two_valence_bands_from_its_parents_under_this_strain_eV": 0.073, "small_cells_own_highest_level_above_the_valence_edge_eV": 0.006, "structure_before_relaxing": {"cell_A": [[7.992, 0.0, 0.0], [0.0, 11.302, 0.0], [0.0, 0.0, 7.865]], "symbols": ["Zn", "S", "Zn", "S", "Zn", "Se", "Zn", "Se", "Zn", "S", "Zn", "Se", "Zn", "Se", "Zn", "Se", "Zn", "Se", "Zn", "Se", "Zn", "Se", "Zn", "Se", "Zn", "Se", "Zn", "Se", "Zn", "Se", "Zn", "Se"], "positions_A": [[0.0, 0.0, 0.983], [0.0, 1.413, 2.95], [1.998, 2.826, 2.95], [1.998, 4.238, 0.983], [0.0, 0.0, 4.916], [0.0, 1.413, 6.882], [1.998, 2.826, 6.882], [1.998, 4.238, 4.916], [0.0, 5.651, 0.983], [0.0, 7.064, 2.95], [1.998, 8.476, 2.95], [1.998, 9.889, 0.983], [0.0, 5.651, 4.916], [0.0, 7.064, 6.882], [1.998, 8.476, 6.882], [1.998, 9.889, 4.916], [3.996, 0.0, 0.983], [3.996, 1.413, 2.95], [5.994, 2.826, 2.95], [5.994, 4.238, 0.983], [3.996, 0.0, 4.916], [3.996, 1.413, 6.882], [5.994, 2.826, 6.882], [5.994, 4.238, 4.916], [3.996, 5.651, 0.983], [3.996, 7.064, 2.95], [5.994, 8.476, 2.95], [5.994, 9.889, 0.983], [3.996, 5.651, 4.916], [3.996, 7.064, 6.882], [5.994, 8.476, 6.882], [5.994, 9.889, 4.916]]}, "structure_after_relaxing": {"cell_A": [[7.992, 0.0, 0.0], [0.0, 11.302, 0.0], [0.0, 0.0, 7.856]], "symbols": ["Zn", "S", "Zn", "S", "Zn", "Se", "Zn", "Se", "Zn", "S", "Zn", "Se", "Zn", "Se", "Zn", "Se", "Zn", "Se", "Zn", "Se", "Zn", "Se", "Zn", "Se", "Zn", "Se", "Zn", "Se", "Zn", "Se", "Zn", "Se"], "positions_A": [[0.003, 0.047, 1.045], [0.014, 1.437, 2.937], [1.934, 2.822, 2.888], [1.973, 4.244, 1.006], [0.011, 0.056, 4.844], [0.014, 1.43, 6.881], [1.983, 2.886, 6.94], [1.977, 4.241, 4.893], [0.06, 5.639, 1.044], [0.009, 7.052, 2.932], [1.933, 8.413, 2.944], [1.978, 9.897, 1.002], [0.005, 5.694, 4.846], [0.006, 7.047, 6.886], [1.983, 8.478, 6.875], [1.978, 9.895, 4.889], [3.996, -0.018, 0.995], [3.985, 1.448, 2.939], [6.061, 2.767, 2.941], [6.011, 4.252, 1.002], [3.986, -0.007, 4.899], [3.983, 1.44, 6.883], [6.009, 2.83, 6.878], [6.016, 4.246, 4.889], [3.928, 5.573, 0.996], [3.988, 7.062, 2.933], [6.06, 8.404, 2.936], [6.016, 9.899, 1.002], [3.993, 5.629, 4.899], [3.987, 7.053, 6.888], [6.006, 8.47, 6.881], [6.014, 9.898, 4.888]]}}, "superlattice_before_relaxing": {"cell_A": [[7.992, 0.0, 0.0], [0.0, 11.302, 0.0], [0.0, 0.0, 31.7]], "symbols": ["Ge", "Ge", "Ge", "Ge", "Ge", "Ge", "Ge", "Ge", "Ge", "Ge", "Ge", "Ge", "Ge", "Ge", "Ge", "Ge", "Ge", "Ge", "Ge", "Ge", "Ge", "Ge", "Ge", "Ge", "Ge", "Ge", "Ge", "Ge", "Ge", "Ge", "Ge", "Ge", "Ge", "Ge", "Ge", "Ge", "Ge", "Ge", "Ge", "Ge", "Ge", "Ge", "Ge", "Ge", "Ge", "Ge", "Ge", "Ge", "Ge", "Ge", "Ge", "Ge", "Ge", "Ge", "Ge", "Ge", "Ge", "Ge", "Ge", "Ge", "Ge", "Ge", "Ge", "Ge", "Zn", "S", "Zn", "S", "Zn", "Se", "Zn", "Se", "Zn", "S", "Zn", "Se", "Zn", "Se", "Zn", "Se", "Zn", "Se", "Zn", "Se", "Zn", "Se", "Zn", "Se", "Zn", "Se", "Zn", "Se", "Zn", "Se", "Zn", "Se", "Zn", "S", "Zn", "S", "Zn", "Se", "Zn", "Se", "Zn", "S", "Zn", "Se", "Zn", "Se", "Zn", "Se", "Zn", "Se", "Zn", "Se", "Zn", "Se", "Zn", "Se", "Zn", "Se", "Zn", "Se", "Zn", "Se", "Zn", "Se"], "positions_A": [[0.0, 0.0, 0.999], [0.0, 1.413, 2.998], [1.998, 2.826, 2.998], [1.998, 4.238, 0.999], [0.0, 0.0, 4.996], [0.0, 1.413, 6.994], [1.998, 2.826, 6.994], [1.998, 4.238, 4.996], [0.0, 0.0, 8.993], [0.0, 1.413, 10.991], [1.998, 2.826, 10.991], [1.998, 4.238, 8.993], [0.0, 0.0, 12.99], [0.0, 1.413, 14.988], [1.998, 2.826, 14.988], [1.998, 4.238, 12.99], [0.0, 5.651, 0.999], [0.0, 7.064, 2.998], [1.998, 8.477, 2.998], [1.998, 9.889, 0.999], [0.0, 5.651, 4.996], [0.0, 7.064, 6.994], [1.998, 8.477, 6.994], [1.998, 9.889, 4.996], [0.0, 5.651, 8.993], [0.0, 7.064, 10.991], [1.998, 8.477, 10.991], [1.998, 9.889, 8.993], [0.0, 5.651, 12.99], [0.0, 7.064, 14.988], [1.998, 8.477, 14.988], [1.998, 9.889, 12.99], [3.996, 0.0, 0.999], [3.996, 1.413, 2.998], [5.994, 2.826, 2.998], [5.994, 4.238, 0.999], [3.996, 0.0, 4.996], [3.996, 1.413, 6.994], [5.994, 2.826, 6.994], [5.994, 4.238, 4.996], [3.996, 0.0, 8.993], [3.996, 1.413, 10.991], [5.994, 2.826, 10.991], [5.994, 4.238, 8.993], [3.996, 0.0, 12.99], [3.996, 1.413, 14.988], [5.994, 2.826, 14.988], [5.994, 4.238, 12.99], [3.996, 5.651, 0.999], [3.996, 7.064, 2.998], [5.994, 8.477, 2.998], [5.994, 9.889, 0.999], [3.996, 5.651, 4.996], [3.996, 7.064, 6.994], [5.994, 8.477, 6.994], [5.994, 9.889, 4.996], [3.996, 5.651, 8.993], [3.996, 7.064, 10.991], [5.994, 8.477, 10.991], [5.994, 9.889, 8.993], [3.996, 5.651, 12.99], [3.996, 7.064, 14.988], [5.994, 8.477, 14.988], [5.994, 9.889, 12.99], [0.003, 0.047, 17.032], [0.014, 1.437, 18.924], [1.934, 2.822, 18.875], [1.973, 4.244, 16.993], [0.011, 0.056, 20.832], [0.014, 1.43, 22.868], [1.983, 2.886, 22.928], [1.977, 4.241, 20.881], [0.06, 5.639, 17.032], [0.009, 7.052, 18.92], [1.933, 8.413, 18.932], [1.978, 9.897, 16.99], [0.005, 5.694, 20.834], [0.006, 7.047, 22.874], [1.983, 8.478, 22.862], [1.978, 9.895, 20.876], [3.996, 11.284, 16.983], [3.985, 1.448, 18.927], [6.061, 2.767, 18.928], [6.011, 4.252, 16.99], [3.986, 11.295, 20.886], [3.983, 1.44, 22.871], [6.009, 2.83, 22.865], [6.016, 4.246, 20.876], [3.928, 5.573, 16.984], [3.988, 7.062, 18.92], [6.06, 8.404, 18.923], [6.016, 9.899, 16.99], [3.993, 5.629, 20.886], [3.987, 7.053, 22.876], [6.006, 8.47, 22.868], [6.014, 9.898, 20.875], [0.003, 0.047, 24.889], [0.014, 1.437, 26.781], [1.934, 2.822, 26.731], [1.973, 4.244, 24.85], [0.011, 0.056, 28.688], [0.014, 1.43, 30.724], [1.983, 2.886, 30.784], [1.977, 4.241, 28.737], [0.06, 5.639, 24.888], [0.009, 7.052, 26.776], [1.933, 8.413, 26.788], [1.978, 9.897, 24.846], [0.005, 5.694, 28.69], [0.006, 7.047, 30.73], [1.983, 8.478, 30.718], [1.978, 9.895, 28.733], [3.996, 11.284, 24.839], [3.985, 1.448, 26.783], [6.061, 2.767, 26.785], [6.011, 4.252, 24.846], [3.986, 11.295, 28.743], [3.983, 1.44, 30.727], [6.009, 2.83, 30.721], [6.016, 4.246, 28.733], [3.928, 5.573, 24.84], [3.988, 7.062, 26.777], [6.06, 8.404, 26.78], [6.016, 9.899, 24.846], [3.993, 5.629, 28.743], [3.987, 7.053, 30.732], [6.006, 8.47, 30.724], [6.014, 9.898, 28.732]]}, "superlattice_after_relaxing": {"cell_A": [[7.992, 0.0, 0.0], [0.0, 11.302, 0.0], [0.0, 0.0, 31.7]], "symbols": ["Ge", "Ge", "Ge", "Ge", "Ge", "Ge", "Ge", "Ge", "Ge", "Ge", "Ge", "Ge", "Ge", "Ge", "Ge", "Ge", "Ge", "Ge", "Ge", "Ge", "Ge", "Ge", "Ge", "Ge", "Ge", "Ge", "Ge", "Ge", "Ge", "Ge", "Ge", "Ge", "Ge", "Ge", "Ge", "Ge", "Ge", "Ge", "Ge", "Ge", "Ge", "Ge", "Ge", "Ge", "Ge", "Ge", "Ge", "Ge", "Ge", "Ge", "Ge", "Ge", "Ge", "Ge", "Ge", "Ge", "Ge", "Ge", "Ge", "Ge", "Ge", "Ge", "Ge", "Ge", "Zn", "S", "Zn", "S", "Zn", "Se", "Zn", "Se", "Zn", "S", "Zn", "Se", "Zn", "Se", "Zn", "Se", "Zn", "Se", "Zn", "Se", "Zn", "Se", "Zn", "Se", "Zn", "Se", "Zn", "Se", "Zn", "Se", "Zn", "Se", "Zn", "S", "Zn", "S", "Zn", "Se", "Zn", "Se", "Zn", "S", "Zn", "Se", "Zn", "Se", "Zn", "Se", "Zn", "Se", "Zn", "Se", "Zn", "Se", "Zn", "Se", "Zn", "Se", "Zn", "Se", "Zn", "Se", "Zn", "Se"], "positions_A": [[-0.003, 0.031, 1.111], [-0.004, 1.592, 3.004], [1.993, 3.005, 3.023], [1.999, 4.291, 0.949], [-0.003, 0.157, 4.998], [-0.003, 1.573, 6.997], [1.994, 2.985, 7.026], [1.993, 4.395, 5.028], [-0.003, 0.158, 8.993], [-0.004, 1.562, 10.995], [1.996, 2.972, 11.027], [1.994, 4.394, 9.028], [0.001, 0.171, 13.004], [0.004, 1.476, 15.068], [1.996, 2.889, 14.938], [2.001, 4.418, 13.013], [-0.003, 5.682, 1.109], [-0.004, 7.242, 3.004], [1.994, 8.654, 3.026], [1.999, 9.943, 0.958], [-0.004, 5.807, 4.997], [-0.003, 7.221, 6.996], [1.994, 8.634, 7.02], [1.993, 10.046, 5.027], [-0.003, 5.809, 8.994], [-0.004, 7.221, 10.99], [1.996, 8.632, 11.008], [1.994, 10.047, 9.013], [-0.001, 5.82, 12.988], [0.016, 7.094, 15.065], [1.997, 8.506, 14.878], [2.001, 10.068, 12.995], [3.993, 0.04, 1.116], [3.992, 1.595, 3.011], [5.99, 3.005, 3.027], [5.987, 4.291, 0.957], [3.991, 0.156, 4.999], [3.992, 1.573, 6.996], [5.99, 2.983, 7.02], [5.991, 4.395, 5.028], [3.992, 0.156, 8.988], [3.997, 1.564, 10.983], [5.992, 2.978, 11.009], [5.992, 4.395, 9.015], [3.994, 0.182, 12.992], [3.993, 1.47, 15.065], [5.996, 2.859, 14.886], [5.99, 4.414, 12.994], [3.993, 5.691, 1.115], [3.992, 7.245, 3.01], [5.99, 8.655, 3.025], [5.987, 9.943, 0.955], [3.992, 5.806, 4.998], [3.991, 7.221, 6.995], [5.99, 8.633, 7.023], [5.99, 10.046, 5.029], [3.993, 5.806, 8.989], [3.996, 7.224, 10.977], [5.992, 8.638, 11.017], [5.992, 10.049, 9.017], [3.996, 5.832, 12.976], [3.982, 7.09, 15.061], [5.997, 8.479, 14.908], [5.989, 10.057, 13.022], [0.005, 0.022, 16.968], [0.018, 1.286, 18.962], [1.94, 2.654, 18.867], [1.979, 4.119, 16.988], [0.014, -0.096, 20.853], [0.014, 1.285, 22.873], [1.987, 2.733, 22.897], [1.984, 4.092, 20.859], [0.08, 5.61, 16.952], [0.014, 6.893, 18.953], [1.935, 8.241, 18.928], [1.982, 9.792, 17.001], [0.013, 5.537, 20.852], [0.011, 6.901, 22.875], [1.988, 8.33, 22.84], [1.982, 9.748, 20.855], [4.003, 11.246, 16.911], [3.991, 1.292, 18.953], [6.067, 2.602, 18.92], [6.012, 4.154, 16.998], [3.992, 11.143, 20.902], [3.987, 1.29, 22.876], [6.008, 2.683, 22.843], [6.019, 4.099, 20.856], [3.915, 5.541, 16.897], [3.992, 6.905, 18.943], [6.068, 8.228, 18.928], [6.02, 9.789, 17.014], [3.997, 5.477, 20.9], [3.989, 6.906, 22.879], [6.008, 8.317, 22.845], [6.019, 9.749, 20.858], [0.005, -0.11, 24.879], [0.015, 1.289, 26.764], [1.934, 2.671, 26.681], [1.975, 4.095, 24.811], [0.005, -0.112, 28.656], [-0.002, 1.323, 30.68], [1.988, 2.809, 30.771], [1.975, 4.088, 28.669], [0.061, 5.483, 24.874], [0.012, 6.895, 26.763], [1.933, 8.257, 26.755], [1.983, 9.747, 24.822], [0.005, 5.531, 28.672], [-0.003, 6.98, 30.682], [1.989, 8.462, 30.786], [1.972, 9.739, 28.688], [4.002, 11.132, 24.839], [3.987, 1.299, 26.781], [6.064, 2.617, 26.753], [6.01, 4.104, 24.821], [3.99, 11.112, 28.718], [3.994, 1.32, 30.686], [5.999, 2.806, 30.786], [6.02, 4.091, 28.695], [3.925, 5.424, 24.836], [3.989, 6.907, 26.777], [6.066, 8.241, 26.742], [6.018, 9.745, 24.819], [3.995, 5.455, 28.733], [3.995, 6.977, 30.688], [5.999, 8.47, 30.775], [6.018, 9.742, 28.671]]}, "run_times": ["r²SCAN+rVV10 relaxation of a strained layer in VASP, 2 runs (4 to 32 atoms): 121 to 2,284 s each on 16 vCPUs (AMD EPYC).", "r²SCAN and HSE06 levels of a strained layer in VASP, 2 runs (4 to 32 atoms): 413 to 1,610 s each on 16 vCPUs (AMD EPYC).", "r²SCAN levels of a strained layer, without and with spin–orbit coupling, in VASP, 2 runs (4 to 32 atoms): 45 to 811 s each on 16 vCPUs (AMD EPYC).", "r²SCAN relaxation of the superlattice in VASP (128 atoms): 4,527 s on 60 vCPUs (AMD EPYC)."]}